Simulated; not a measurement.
{"formula": "Y3O4Br", "space_group": "Cmcm", "property": "point defect", "of": {"defect": "interstitial H"}, "method": {"name": "DD-RSH-CAM supercell at one k-point, with the atoms held where r²SCAN left them after a search in PBEsol, and corrected for its size", "program": "VASP 6.6.1, with our DFT code for the band gap and the permittivities, and pydefect 0.10.1 for the correction", "known_error": "Hydrogen's levels were 0.13 eV from measured ones on average in eight semiconductors, though in wide gaps it came out deep where a shallow state is also seen."}, "notes": ["Charges from +1 to −1 were calculated, in a supercell of 80 atoms whose images lie 11.6 Å apart. There, at one mean-value k-point, away from Γ, VASP relaxed twelve defect structures with PBEsol, and then, with r²SCAN, the best at each charge that the defect held. A relaxation stops, often at its first step in the second functional, once it is predicted to gain under 4 meV more in the first or 8 meV in the second, and that gain is counted. One that runs out of steps may have up to 50 meV left. The size correction (after Kumagai and Oba) uses a static permittivity of 9.4 to 15.0 by axis.", "Only its likeliest places were calculated, so a lower one may have been missed. Only the nearest neighbours are listed, so longer bonds may be left out.", "In our tests on nine oxides of Zn, Cd or main-group metals, DD-RSH-CAM's gap was always wider than the measured one, by 0.7 eV on average. So this gap may be too wide, and levels may lie nearer one edge or both than is given.", "The remaining notes are on the crystal's structure and ground state.", "The gap in r²SCAN is typically 20 to 30% too narrow, by our tests."], "caution": "Some of these results are doubtful; see the notes after them.", "values": {"host_band_gap_eV": 7.19, "stable_charges": null, "transition_levels": [{"charges": "+1/-1", "above_valence_band_eV": null, "below_conduction_band_eV": null}]}, "structure": {"cell": {"a": 4.064, "b": 11.721, "c": 11.616}, "sites": [["Y", "4c", 0, 0.3819, 0.25], ["Y", "8f", 0, 0.3141, 0.603], ["O", "4c", 0, 0.5666, 0.25], ["O", "4c", 0, 0.809, 0.25], ["O", "8f", 0, 0.27, 0.0896], ["Br", "4a", 0, 0, 0]], "relaxed_in": "r²SCAN", "starting_structure": "a calculated one from the Materials Project"}, "ground_state": {"method": "r²SCAN", "program": "our DFT code", "energy_above_hull_meV_per_atom": 0, "magnetic_order": "none"}, "notes_on_the_results": {"notes": ["VASP then ran DD-RSH-CAM on two of the defect's structures and on the perfect cell, with the atoms held. Those are the states that were stable in r²SCAN or might become so, and the hybrid hasn't tested any other charge. The valence-band top is the perfect cell's highest level, moved by r²SCAN's step from its k-point to the true top, and the gap of 7.2 eV is DD-RSH-CAM's by our DFT code. DD-RSH-CAM's share of exact exchange falls from 100% at short range to 26% at long range, which is the inverse of the crystal's electronic permittivity, and is half way between at 0.4 Å.", "As the Fermi level rises through the gap, the defect's charge seems to go from +1 to −1. (+1/−1) isn't settled: at a charge of 0, the search for a trapped electron found only one that has at most a quarter of its orbital on any one atom, and whose depth this method can't give. Such a carrier can still be a small polaron that one atom shares with its neighbours. By r²SCAN or r²SCAN+rVV10, with the self-interaction taken out, most that we examined had over two thirds of their orbital on seven atoms. Whatever that state's energy, the charges +1 and −1 cross 5.12 eV above the valence-band top and 2.07 eV below the conduction-band bottom, so the donor level is at least that deep. The charge of −1 may not be stable at all, since the state at a charge of 0 may lie lower.", "Counting from the valence-band top, the study from r²SCAN's energies, in HSE06's gap of 5.8 eV, has (+1/−1) unsettled at 3.96 eV.", "At a charge of +1, it has 1 O at 0.99 Å. At a charge of −1, it has 3 Y at 2.30 to 2.58 Å, 2 O at 2.59 to 2.65 Å and 2 Br at 2.72 Å."]}, "run_times": {"this_property": ["Our DFT code, r²SCAN DFPT permittivity and Born charges with their ground state (16 atoms, 40 k-points, further k-points of its own for the field's response): 18 s on 16 vCPUs (AMD EPYC).", "Our DFT code, RPA@r²SCAN dielectric matrix at one q-point with its ground state (16 atoms, 3 k-points, 1,154 empty bands, 150 eV screening cutoff): 25 s on 16 vCPUs (AMD EPYC).", "Our DFT code, DD-RSH-CAM single point (16 atoms, 24 k-points): 42 s on 16 vCPUs (AMD EPYC).", "Our DFT code, DD-RSH-CAM's screened stand-in single point with band energies (16 atoms, 24 k-points, bands at 1 k-point): 51 s on 16 vCPUs (AMD EPYC).", "Our DFT code, r²SCAN single point (16 atoms, 40 k-points): 7 s on 4 vCPUs (Intel Xeon 6975P-C).", "Our DFT code, HSE06 single point with band energies (16 atoms, 24 k-points, bands at 1 k-point): 62 s on 16 vCPUs (AMD EPYC).", "Our DFT code, r²SCAN single point with band energies (16 atoms, 96 k-points, bands at 4 k-points): 12 s on 4 vCPUs (AMD EPYC).", "Our DFT code, r²SCAN DFPT Γ-point phonons, permittivity and Born charges with their ground state (16 atoms, 40 k-points, further k-points of its own for the field's response): 46 s on 16 vCPUs (AMD EPYC).", "pydefect, finite-size charge corrections, 20 runs: 2 to 3 s each on 4 vCPUs (AMD EPYC), summing to 54 s.", "Its runs, timed or not, include those on the perfect crystal, and the semilocal search for the defect's structures."]}}